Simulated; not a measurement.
{"series": "The residual resistivity of RhAl (CsCl type) with F on sites of Rh", "what_changes": "their number", "about": "These values are gathered from the members' own records, and the series may have further members that aren't given here. A pair of members is compared in the methods that have both. The methods disagree on it if two put it in opposite orders, each by more than any stated margin, and it's otherwise too close to tell if one is within that margin. Signs are counted likewise. A percentage is null where the mean size is within the margin. Agreement between methods doesn't show that they're right.", "quantities": [{"quantity": "the residual resistivity, in µΩ·cm", "methods_and_checks": ["The Kubo–Greenwood formula on plane-wave DFT in VASP, with our own extrapolation from an added scattering rate η to none, in three random supercells of about 200 sites, with their atoms at rest after relaxations by a learned potential and then PBEsol. The cells' scatter leaves a value unsure by several per cent or more, in all the methods alike, so close members' order is unsure. We didn't calculate whether a crystal would hold so much disorder. We compared about 680 of our results with about 3 defects for each 100 sites, in PBEsol, with the dilute limit by another method and program, which they needn't match exactly. In hosts with ample carriers, about 530 defects with no spin gave a median of 0.99 times that limit, with four fifths between 0.78 and 1.22 times, and all between 0.3 and 2.5. Another 70 weak scatterers, whose limit is under 5 µΩ·cm, gave 0.8 to 2.3 times, and 34 that were run with spin 0.2 to 1.9. In semimetals and other hosts with few carriers, 46 gave 0.1 to 3.3 times. That leaves out the cases that we call unresolved and ten whose guests lay in another place, and no larger amount was compared. The functionals share these errors, so their spread is no bound on them. This method narrowly passed its lab check on crystals. r²SCAN (or PBEsol, for three with moments) was off by a factor of 1.32 on average, where our limit for passing is 1.35, against the measured residual resistivities of 21 crystals with 2 to 26% of vacancies or solutes. It gave 0.6 to 1.3 times the measured value, but 3.5 times for one nitride whose perfect crystal is unstable. It put in the right order all ten pairs that differ only in amount, and whose measured values differ by over 20%. None had interstitials or exchanged atoms, and none was of NiAl, TiN, Ru, Mo, Rh or Ir."], "members": [{"member": "2.8 for each 100 of all its sites, which is 6% of its Rh sites", "note": "In the relaxation up to 6 of a cell's atoms on sites moved by over 0.6 Å, so many of its defects may have changed their form, and the name says only how they began.", "r²SCAN": 70.3, "PBEsol": 75.6, "LDA": 75.7}, {"member": "6.1 for each 100 of all its sites, which is 12% of its Rh sites", "note": "In the relaxation up to 13 of a cell's atoms on sites moved by over 0.6 Å, so many of its defects may have changed their form, and the name says only how they began.", "r²SCAN": 127.0, "PBEsol": 120.0, "LDA": 118.0}, {"member": "11.8 for each 100 of all its sites, which is 24% of its Rh sites", "note": "In the relaxation up to 12% of a cell's atoms on sites moved by over 0.6 Å, so the lattice has partly rebuilt itself, and the name says only how it began.", "r²SCAN": 179.0, "PBEsol": 172.0, "LDA": 170.0}], "agreement": {"margin": 2.0, "all methods": {"on_each_member's_sign": {"agree": 3, "disagree": 0}, "on_each_pair's_order": {"agree": 3, "disagree": 0}}, "PBEsol against r²SCAN": {"on_each_member's_sign": {"agree": 3, "disagree": 0}, "on_each_pair's_order": {"agree": 3, "disagree": 0}, "mean_difference": -2.9, "mean_absolute_difference_as_percent_of_the_mean_size": 5.1, "mean_absolute_difference_in_changes_between_members_as_percent_of_their_mean_size": 11.3}, "LDA against r²SCAN": {"on_each_member's_sign": {"agree": 3, "disagree": 0}, "on_each_pair's_order": {"agree": 3, "disagree": 0}, "mean_difference": -4.2, "mean_absolute_difference_as_percent_of_the_mean_size": 6.2, "mean_absolute_difference_in_changes_between_members_as_percent_of_their_mean_size": 13.2}}}]}